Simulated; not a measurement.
{"formula": "ErSF", "space_group": "P4/nmm", "property": "surface energy and band edges", "of": {"face": "(0 0 1)", "termination": "S, with Er at 0.87 Å beneath it as cut"}, "method": {"name": "r²SCAN on a slab, with HSE06 for the band edges that are marked so", "program": "our DFT code", "known_error": "In our tests on ten faces, ionisation energies were on average 0.4 eV off in HSE06 and 0.8 in r²SCAN, and up to 1.1 and 1.7 too low (MgO), and seven faces' affinities 0.3 and 0.4 eV off on average, and up to 0.9 and 1.2; the surface energy is untested."}, "notes": ["The cut breaks 14.4 Er–S (2.83 Å) bonds per nm², for the two new faces together.", "The band edges leave out the 4f levels of Er, which may really lie in the gap and set the ionisation energy or the affinity.", "The slab is bare and stoichiometric. A learned potential (PET-OMat) chose its cut and starting positions, from which r²SCAN relaxed it, with its middle held. A reconstruction may have been missed.", "The remaining notes are on the crystal's structure and ground state.", "Er is calculated as trivalent, with its 4f electrons held in the core, so their moment and levels are left out. Its PAW file is pslibrary's, regenerated with an added f projector that was set by agreement with VASP.", "The gap in r²SCAN is typically 20 to 30% too narrow, by our tests."], "caution": "The crystal's structure or ground state is in some doubt; see the notes after the results.", "values": {"surface_energy_J_per_m2": 0.51, "ionisation_energy_eV": 6.93, "electron_affinity_eV": 5.18, "ionisation_energy_hse06_eV": 7.26, "electron_affinity_hse06_eV": 5.02, "gap_at_face_eV": 1.75, "tensile_surface_stress_averaged_over_directions_N_per_m": 3.5, "outer_atoms_move_out_from_slab_middle_A": {"S": 0.09}}, "structure": {"origin_choice": 2, "cell": {"a": 3.722, "c": 6.759}, "sites": [["Er", "2c", 0.25, 0.25, 0.2258], ["S", "2c", 0.25, 0.25, 0.645], ["F", "2a", 0.75, 0.25, 0]], "relaxed_in": "r²SCAN", "starting_structure": "a measured one from the Crystallography Open Database", "slab": {"atoms": 18, "thickness_A": 20.3, "surface_cell": {"a": 3.72, "b": 3.72, "gamma": 90.0}}}, "ground_state": {"method": "r²SCAN", "program": "our DFT code", "energy_above_hull_meV_per_atom": 0, "magnetic_order_without_4f_moments": "none"}, "notes_on_the_results": {"notes": ["The remaining notes are on the crystal's structure and ground state.", "Learned potentials relaxed some other structures of this formula and put them higher, and DFT didn't calculate them, so one may still be lower."]}, "run_times": {"this_property": ["The learned potential PET-OMat, first guess at the structure, which DFT may not use (6 atoms): 8 s on 4 vCPUs (AMD EPYC).", "The learned potential PET-OMat, screening and relaxations of candidate slabs, 3 runs (at most 128 atoms): from 46 s (1 face) to 2.6 min (12 faces) on 16 vCPUs, summing to 4.1 min.", "Our DFT code, r²SCAN relaxation in a fixed cell, 2 runs (25 k-points, cell with vacuum): 14 s (12 atoms, 4 steps) and 14 s (18 atoms, 2 steps) on 4 vCPUs (AMD EPYC).", "Our DFT code, r²SCAN relaxation in a fixed cell, 4 runs (cell with vacuum): from 12 s (24 atoms, 15 k-points, 5 steps) to 53 s (84 atoms, 9 k-points, 5 steps) on 16 vCPUs (AMD EPYC), summing to 2.0 min.", "Our DFT code, r²SCAN single point, 8 runs: from 6 s (6 atoms, 144 k-points) to 24 s (24 atoms, 18 k-points, cell with vacuum) on 4 vCPUs (AMD EPYC), summing to 93 s.", "Our DFT code, r²SCAN single point, 4 runs (cell with vacuum): from 13 s (36 atoms, 18 k-points) to 43 s (84 atoms, 9 k-points) on 16 vCPUs (AMD EPYC), summing to 1.7 min.", "Our DFT code, r²SCAN single point with band energies, 3 runs (cell with vacuum): from 10 s (18 atoms, 36 k-points, bands at 23 k-points) to 82 s (84 atoms, 9 k-points, bands at 20 k-points) on 16 vCPUs (AMD EPYC), summing to 1.9 min.", "Our DFT code, r²SCAN single point with band energies, 2 runs (6 atoms, bands at 1 k-point): 4 s (108 k-points) and 5 s (64 k-points) on 4 vCPUs (AMD EPYC).", "Our DFT code, HSE06 single point, 4 runs: from 14 s (6 atoms, 108 k-points) to 85 min (60 atoms, 4 k-points, cell with vacuum) on 16 vCPUs (AMD EPYC), summing to 89 min.", "Together these used 26 vCPU-hours.", "These runs were for 3 cuts of its faces together."]}}